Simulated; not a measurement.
{"formula": "AgAu2In2", "space_group": "P4/mbm", "property": "Mössbauer parameters", "of": {"nucleus": "197Au"}, "method": {"name": "r²SCAN", "program": "dft", "known_error": "Those of linear gold(I) were 11 to 38% too small, and those of square-planar gold(III) up to 1.9 mm/s off, most of all where the measured one is near zero."}, "notes": ["Spin–orbit coupling is left out, which can move the gradients at and beside Au and In. In our tests it moved some heavy elements' by next to nothing, and Bi's in Bi₂Se₃ by over half.", "The line was fitted to shifts from −1.47 to +2.45 mm/s, so one outside that range may be further off."], "values": {"sites": {"Au": {"isomer_shift_mm_per_s": null, "quadrupole_splitting_mm_per_s": 0.91, "Vzz_1e21_V_per_m2": 8.18, "asymmetry": 0.57, "Vzz_axis": "along c"}}}, "structure": {"cell": {"a": 7.449, "c": 3.724}, "sites": [["Ag", "2a", 0, 0, 0], ["Au", "4g", 0.1393, 0.6393, 0], ["In", "4h", 0.3358, 0.8358, 0.5]], "relaxed_in": "r²SCAN", "starting_structure": "a calculated one from the Alexandria database"}, "ground_state": {"method": "r²SCAN", "program": "dft", "energy_above_hull_meV_per_atom": 102, "magnetic_order": "none"}, "notes_on_the_results": {"notes": ["The parameters are for atoms at rest. Velocities are for the γ ray of 77.3 keV. The splitting has the sign of eQVzz, for the ground level's tabulated quadrupole moment Q of +547 mb (Stone, IAEA, INDC(NDS)-0833, 2021).", "At Au the isomer shift comes out as +3.76 mm/s.", "At Au, a coarser mesh of k-points changes the quadrupole splitting by 0.09 mm/s.", "By Löwdin's projections in the DFT code, Au's d orbitals hold 9.66 electrons, and dxy + dx²−y² − (dxz + dyz)/2 − dz² is +0.02, with z along the axis of Vzz. These counts move charge from anions to cations, so they compare only between sites with like neighbours, and to about 0.03 electron. A positive imbalance makes Vzz more positive, but uneven p orbitals, which aren't counted, often outweigh it.", "The isomer shift is against a source in Pt, from the density at the nucleus by a straight line that is fitted to the measured shifts of 12 sites. It misses those by nearly a fifth of their range, so the shift isn't given as a value.", "The remaining notes are on the crystal's structure and ground state.", "Another structure of this formula, one from Alexandria in space group Pmmn, lies 71 meV per atom below the crystal."]}, "run_times": {"this_property": ["r²SCAN single point with electric field gradients (10 atoms, 1,944 k-points): 1.9 min on 4 vCPUs (Intel Xeon).", "r²SCAN single point with electric field gradients on a coarser k-mesh as a check (10 atoms, 900 k-points): 36 s on 4 vCPUs (Intel Xeon).", "r²SCAN single point (10 atoms, 448 k-points): 97 s on 4 vCPUs (Intel Xeon).", "Together these used 17 vCPU-minutes."]}}